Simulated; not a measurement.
{"material": "amorphous In₅₅Sn₄₅ oxide", "family": "amorphous oxide semiconductors", "design": {"base": "Sn", "second": "In", "second_percent": 55, "third": null, "third_percent": 0, "fourth": null, "fourth_percent": 0}, "nominal_atomic_percent": {"In": 20.18, "O": 63.3, "Sn": 16.51}, "method": "One cell of this glass, which learned potentials quenched from the melt and DFT then relaxed. One cell's values scatter about the glass's. Springs kept the hot anions from pairing. So fast a quench leaves more disorder than a real glass has, and the composition may really crystallise or unmix. VASP then calculated the cells in r²SCAN+rVV10 at one k-point, without spin. A cell counts as relaxed if no force is over 0.15 eV/Å. A learned potential proposes how the ions follow a strain or a field, and directions in which it slides are pinned. That can leave one cell's modulus a fifth too high. The moduli are Voigt's averages, an upper bound. Neighbours are counted within 1.32 times the cation's usual distance to its three nearest anions, and their means are over the cations. The mean bond length averages each kind of bond's median. The formation energy is from the elements' crystals and molecules, whose runs had their own cutoff and k-meshes, with no correction. The electrons' responses are plain r²SCAN's. ε∞ is from our DFT code, by perturbation theory on a 3×3×3 mesh, with the cells as VASP had relaxed them. The ions' part of κ is VASP's, with Born charges from a finite field at one k-point. The spectrum is VASP's, of independent electrons on a 3×3×3 mesh, with the empty bands raised by HSE06's shift. Tauc's line is fitted where α is 30,000 to 200,000 per cm, and no gap is given where it ends well below the cells' lowest transitions. The index is at 633 nm, from our DFT code's ε∞, with that spectrum's dispersion.", "check_against_measurements": {"summary": "Against measurements on dense films and bulk glasses of oxides and oxynitrides, this method's mean error, and its root-mean-square error in a change, were: density 1% low and 5% (45 cases); Young's modulus 18% low and 21% (29 cases); index 1% high and 3% (34 cases); dielectric constant κ 3% low and 37% (76 cases); Tauc gap 13% low and 23% (31 cases, and 1 with no value). Over amorphous materials of all sorts, they were 1% high and 2% for 50 bond lengths, and 1% high and 13% for 53 coordination numbers. No formation energy or thermal conductivity was compared. Those cases had ε∞ from VASP's finite field at one k-point, so the index and κ with our DFT code's ε∞ haven't been compared with measurements.", "properties": {"density": {"bar": "met", "least_change_taken_as_resolved": "12%"}, "Young's modulus": {"bar": "missed, with an error in a change of 21% (23% among films), against a bar of 11% and 64% for predicting no change", "least_change_taken_as_resolved": "26%"}, "refractive index": {"bar": "missed, with an error in a change of 4.1% among films, against a bar of 3.5% and 19% for predicting no change", "least_change_taken_as_resolved": "7%"}, "dielectric constant κ": {"bar": "missed, with an error in a change of 37% (45% among films), against a bar of 15% and 90% for predicting no change", "least_change_taken_as_resolved": "57%"}, "mean bond length": {"bar": "missed, with an error in a change of 2.7% among films, against a bar of 2% and 22% for predicting no change", "least_change_taken_as_resolved": "4%"}, "mean coordination number": {"bar": "missed, with an error in a change of 13% (15% among films), against a bar of 10% and 69% for predicting no change", "least_change_taken_as_resolved": "17%"}}}, "atoms_in_the_cell": {"In": 20, "O": 62, "Sn": 16}, "density_g_per_cm3": 6.626, "youngs_modulus_gpa": 100.569, "mean_coordination": 5.75, "mean_bond_length_angstrom": 2.12, "formation_energy_ev_per_atom": -1.754, "static_dielectric_constant": 14.894, "refractive_index": 2.145, "bulk_modulus_gpa": 89.853, "shear_modulus_gpa": 38.284, "electronic_dielectric_constant": 4.335, "hse06_gap_between_levels_at_gamma_ev": 2.2, "failures": [], "structure_from_the_learned_potential": {"cubic_cell_side_angstrom": 10.939, "positions_angstrom": {"In": [[7.097, 0.136, 4.431], [2.969, 8.102, 10.464], [8.813, 10.896, 7.875], [9.535, 3.507, 9.002], [0.646, 3.043, 3.521], [1.453, 5.343, 7.918], [4.469, 0.01, 7.197], [1.066, 3.736, 0.226], [3.948, 1.895, 4.646], [3.297, 2.141, 9.335], [6.44, 2.858, 2.062], [3.711, 3.96, 1.787], [1.41, 7.434, 5.174], [4.566, 5.254, 9.942], [3.894, 7.423, 7.222], [7.905, 9.136, 1.605], [6.761, 7.412, 4.599], [6.687, 6.226, 1.439], [1.308, 2.189, 6.81], [7.279, 1.306, 10.23]], "O": [[0.515, 9.195, 4.163], [1.759, 9.629, 9.676], [0.291, 10.714, 1.456], [8.837, 10.13, 3.383], [5.634, 1.531, 0.563], [7.422, 4.109, 6.178], [7.606, 4.514, 2.536], [10.113, 9.164, 6.809], [5.146, 1.59, 8.477], [10.517, 10.787, 9.038], [7.614, 7.807, 8.005], [4.597, 9.5, 10.432], [7.659, 7.455, 2.798], [2.505, 0.65, 7.944], [10.253, 2.641, 1.731], [2.822, 5.934, 6.112], [8.42, 3.067, 10.768], [4.005, 6.667, 0.788], [1.276, 7.559, 0.544], [5.736, 9.837, 2.267], [2.041, 8.514, 6.901], [2.368, 3.49, 8.011], [10.495, 3.423, 7.076], [4.907, 3.308, 3.4], [2.076, 2.742, 4.984], [10.592, 1.171, 3.872], [9.863, 8.256, 1.264], [8.404, 0.106, 0.703], [5.539, 6.388, 6.129], [2.972, 5.147, 3.379], [10.146, 4.382, 4.121], [8.004, 2.0, 8.278], [5.51, 6.786, 8.92], [8.566, 0.23, 5.887], [5.865, 1.185, 5.853], [0.528, 2.156, 9.942], [1.951, 2.944, 1.93], [3.946, 0.641, 2.882], [8.386, 6.593, 5.812], [4.985, 9.085, 7.77], [2.873, 0.861, 0.049], [2.92, 6.522, 8.963], [8.584, 5.824, 0.197], [10.544, 7.687, 9.134], [5.268, 6.293, 3.433], [6.926, 7.988, 0.16], [5.993, 9.366, 4.908], [3.491, 10.876, 5.365], [5.565, 4.513, 0.785], [0.165, 4.965, 9.617], [0.404, 0.374, 6.448], [7.686, 1.595, 3.075], [2.968, 9.113, 2.05], [7.222, 10.423, 9.11], [0.054, 6.235, 6.489], [3.508, 8.022, 4.473], [8.836, 5.355, 8.017], [4.619, 3.488, 6.055], [5.962, 4.279, 8.508], [10.93, 5.21, 1.3], [3.169, 3.859, 10.616], [1.328, 7.075, 3.115]], "Sn": [[6.888, 5.844, 7.588], [10.226, 10.487, 4.996], [10.407, 6.752, 10.886], [1.012, 9.93, 7.814], [6.246, 8.678, 9.37], [9.451, 0.864, 2.233], [9.386, 4.694, 5.876], [9.523, 7.354, 7.494], [4.238, 9.773, 3.833], [4.432, 10.851, 1.023], [3.322, 7.038, 2.647], [0.909, 0.299, 10.579], [4.341, 5.069, 4.894], [0.684, 8.75, 2.14], [6.262, 2.745, 7.153], [9.156, 4.286, 1.394]]}}, "structure_relaxed_by_dft": {"cubic_cell_side_angstrom": 10.914, "positions_angstrom": {"In": [[7.068, 0.113, 4.399], [2.986, 8.083, 10.422], [8.799, 10.897, 7.856], [9.501, 3.51, 8.989], [0.663, 3.05, 3.508], [1.454, 5.324, 7.893], [4.465, 0.003, 7.186], [1.059, 3.712, 0.218], [3.935, 1.886, 4.643], [3.303, 2.13, 9.314], [6.453, 2.873, 2.068], [3.707, 3.925, 1.775], [1.381, 7.412, 5.157], [4.558, 5.231, 9.916], [3.882, 7.399, 7.182], [7.901, 9.127, 1.591], [6.738, 7.394, 4.591], [6.661, 6.226, 1.426], [1.295, 2.185, 6.802], [7.238, 1.322, 10.209]], "O": [[0.54, 9.195, 4.146], [1.768, 9.602, 9.653], [0.293, 10.693, 1.45], [8.831, 10.104, 3.373], [5.606, 1.541, 0.586], [7.409, 4.1, 6.158], [7.589, 4.542, 2.561], [10.123, 9.114, 6.757], [5.158, 1.579, 8.478], [10.473, 10.711, 9.039], [7.597, 7.815, 7.967], [4.608, 9.49, 10.43], [7.631, 7.456, 2.791], [2.5, 0.641, 7.931], [10.241, 2.645, 1.716], [2.804, 5.905, 6.08], [8.378, 3.078, 10.768], [4.014, 6.653, 0.783], [1.294, 7.542, 0.534], [5.737, 9.853, 2.298], [2.038, 8.482, 6.879], [2.37, 3.48, 7.996], [10.457, 3.422, 7.047], [4.905, 3.3, 3.404], [2.074, 2.75, 4.983], [10.588, 1.179, 3.869], [9.851, 8.241, 1.257], [8.382, 0.124, 0.7], [5.529, 6.363, 6.118], [2.949, 5.115, 3.357], [10.103, 4.366, 4.077], [7.994, 2.016, 8.256], [5.518, 6.77, 8.922], [8.527, 0.193, 5.87], [5.852, 1.172, 5.841], [0.494, 2.144, 9.897], [1.956, 2.906, 1.916], [3.891, 0.644, 2.884], [8.378, 6.579, 5.777], [4.949, 9.055, 7.776], [2.858, 0.857, 0.049], [2.925, 6.497, 8.932], [8.575, 5.823, 0.202], [10.537, 7.666, 9.096], [5.244, 6.274, 3.419], [6.917, 7.981, 0.156], [5.956, 9.333, 4.919], [3.462, 10.846, 5.367], [5.56, 4.493, 0.779], [0.165, 4.954, 9.59], [0.369, 0.384, 6.466], [7.689, 1.608, 3.09], [2.966, 9.094, 2.05], [7.203, 10.419, 9.09], [0.049, 6.206, 6.463], [3.491, 7.988, 4.47], [8.805, 5.358, 8.021], [4.609, 3.473, 6.054], [5.945, 4.26, 8.49], [0.016, 5.208, 1.301], [3.155, 3.847, 10.587], [1.311, 7.045, 3.098]], "Sn": [[6.868, 5.834, 7.584], [10.209, 10.469, 4.983], [10.401, 6.74, 10.855], [1.007, 9.888, 7.799], [6.243, 8.671, 9.343], [9.439, 0.874, 2.229], [9.361, 4.688, 5.84], [9.499, 7.337, 7.467], [4.203, 9.748, 3.837], [4.414, 10.84, 1.038], [3.308, 7.007, 2.636], [0.902, 0.295, 10.544], [4.322, 5.04, 4.877], [0.691, 8.736, 2.13], [6.254, 2.735, 7.133], [9.146, 4.304, 1.423]]}}, "run_times": ["melt and quench on the learned potential PET-MAD-S 1.6, 6 runs (98 to 101 atoms): 7,139 to 14,833 s each on 4 vCPUs (Intel Xeon).", "r²SCAN response to a field in our DFT code, 4 runs (98 to 101 atoms): 29 to 34 s each on one H100."]}